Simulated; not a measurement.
{"formula": "Ba2SrGe2", "space_group": "Immm", "property": "orbital make-up of the electronic states", "method": {"name": "r²SCAN, with Löwdin's projections of the states", "program": "our DFT code", "known_error": "In our tests on 61 crystals, our DFT code and VASP agreed within 0.05 eV on a centre and 1 point on a share nine times in ten, but another choice of orbitals often changes a share by 10 to 60% of itself, and typically moves a centre by 0.1 eV, or by 0.3 for an early metal's d and 0.7 for a metal's p."}, "notes": ["Our DFT code projects the states on free atoms' orbitals, made orthogonal by Löwdin's method, and our own script averages over energy, so counts and shares are approximate.", "A shell's centre is the mean energy of the middle 80% of its filled states, over all its element's atoms, and its marks are the means around their 10% and 90% points. Its count includes its share of the bonds, so a formally empty shell has one too.", "Energies are from the Fermi level, and states are counted down to −17 eV. A shell may have gaps between its marks, so its centre is a mean and needn't be a level. Weight in a distant band can pull a mark far out, and the centre too.", "Densities of states are of both spins, and are converged to about 5%, except beside narrow peaks and in dips. Those at the Fermi level are averaged over about 0.1 eV, so beside a steep edge they take in its tail.", "The rest of the states lies in shells that aren't named, such as most elements' outer s, or in no orbital, as between the atoms. Most metals' empty p shells aren't projected on, so their neighbours' counts and shares take in part of that weight.", "The empty d shells of Ba and Sr are projected on for the shares, and not for the counts.", "The d shells of Ba and Sr are wide enough to take in part of the neighbours' states, so their weight at the Fermi level can be too high.", "These states are calculated without spin–orbit coupling, which would split Ba 5p."], "values": {"filled_shells": {"Ba 5p": {"electrons_per_atom": 6.0, "centre_eV": -13.88, "lower_mark_eV": -14.1, "upper_mark_eV": -13.7}, "Ge 4s": {"electrons_per_atom": 1.7, "centre_eV": -7.46, "lower_mark_eV": -8.5, "upper_mark_eV": -6.0}, "Ge 4p": {"electrons_per_atom": 3.9, "centre_eV": -1.25, "lower_mark_eV": -3.4, "upper_mark_eV": -0.3}}, "states_at_the_fermi_level_per_eV_per_atom": 0.11, "mean_states_per_eV_per_atom_in_ranges_from_the_fermi_level": {"−1.5 to 0 eV": 0.86, "−0.3 to 0 eV": 0.54, "0 to 0.3 eV": 0.15, "0 to 1.5 eV": 0.65}, "shares_at_the_fermi_level_percent": {"Ge 4p": 50, "Ba 5d": 26, "Sr 4d": 12, "Ge 4s": 1, "the rest": 11}, "states_at_the_fermi_level_per_eV_per_atom_of_its_element": {"Ba 5d": 0.072, "Sr 4d": 0.064, "Ge 4s": 0.004, "Ge 4p": 0.13}}, "structure": {"cell": {"a": 5.008, "b": 7.064, "c": 10.017}, "sites": [["Ba", "4i", 0, 0, 0.3062], ["Sr", "2b", 0, 0.5, 0.5], ["Ge", "4g", 0, 0.3055, 0]], "relaxed_in": "r²SCAN", "starting_structure": "a calculated one from the Alexandria database"}, "ground_state": {"method": "r²SCAN", "program": "our DFT code", "energy_above_hull_meV_per_atom": 96, "magnetic_order": "none"}, "notes_on_the_results": {"notes": ["Within 1.5 eV of the Fermi level the density of states, per eV and atom and averaged over about 0.1 eV, is highest (1.24) at −1.30 eV. It stays above half of that from −2.03 to −1.07 eV, which reaches beyond those 1.5 eV. Within 1.5 eV of the Fermi level it is lowest (0.090) at +0.05 eV."]}, "run_times": {"this_property": ["Our DFT code, r²SCAN single point with density of states, 2 runs (5 atoms, 9×9×9 k-mesh, 16×16×16 k-mesh for the density of states): 33 to 46 s each on 16 vCPUs (Intel Xeon).", "Of these, the runs added for the analysis of the shells (methods run: r²SCAN) used 12 vCPU-minutes.", "Of these, the runs added for the analysis of the Fermi level (methods run: r²SCAN) used 8.8 vCPU-minutes.", "A calculation may also rest on runs that weren't added for it."]}}